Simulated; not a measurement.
{"formula": "Ba3VO6", "space_group": "Cmc2_1", "property": "phonon spectrum", "method": {"name": "harmonic phonons by finite displacements in r²SCAN", "program": "Our DFT code for the forces and phonopy 4.13 for the interpolation, with our own scripts for the force constants and sums", "known_error": "In our tests of r²SCAN, 11 of 136 crystals with a measured structure had an imaginary mode, and in 7 crystals whose lowest mode was at 20i to 73i cm⁻¹, VASP's lay within 9 cm⁻¹ of it."}, "notes": ["The force constants are from frozen waves at 6 distinct wavevectors, on a superlattice that is at least 11 Å across.", "Its magnetic state has less symmetry than its space group, as has any distortion that comes with it, which can split modes, and where it makes two kinds of one named point, the softer is listed.", "The LO–TO splitting is from Born charges and ε∞ found by perturbation theory in our DFT code with PBEsol+U, on the crystal as relaxed in PBEsol+U, with a U of 2.4 eV on V, so the longitudinal modes and the highest frequency are less sure than the rest.", "The zone's boundary is listed only where a wave doubles the cell.", "The dispersion's lines are in the reciprocal axes of the conventional cell, and run from Γ up to the wave that doubles the primitive cell. A point with * is interpolated, which is least sure for the lowest branches, and can make a real mode imaginary. At ζ = 0 the longitudinal modes have their shift for that direction. The moments make some equivalent directions unlike. Each line is only one of those, and its indices don't say which.", "A negative frequency is an imaginary one.", "Wavevectors q are in the reciprocal axes of the conventional cell. After ≡ comes the shortest equivalent one.", "The remaining notes are on the crystal's structure and ground state.", "Where the moments lie on non-metals, the gap in r²SCAN can be far narrower than a hybrid functional's.", "r²SCAN can choose the wrong magnetic order, or give one to a crystal that really has none."], "caution": "Some of these results are doubtful; see the notes after them.", "structure": {"cell": {"a": 10.477, "b": 13.16, "c": 5.738}, "sites": [["Ba", "4a", 0, 0.107, 0], ["Ba", "8b", 0.1944, 0.3898, 0.0291], ["V", "4a", 0, 0.3044, 0.5707], ["O", "4a", 0, 0.295, 0.2711], ["O", "4a", 0, 0.4274, 0.6685], ["O", "8b", 0.1314, 0.2468, 0.6913], ["O", "8b", 0.1617, 0.0075, 0.267]], "relaxed_in": "r²SCAN", "starting_structure": "a calculated one from the Alexandria database"}, "values": {"has_imaginary_modes": true, "most_imaginary_frequency_cm-1": -15, "most_imaginary_at": "q = (1, 0, 0) ≡ (0, 1, 0)", "highest_frequency_cm-1": 847, "optical_frequencies_at_gamma_cm-1": [42, 55, 65, 69, 74, 76, 81, 83, 85, 88, 93, 94, 112, 114, 123, 128, 129, 135, 144, 144, 148, 161, 162, 175, 181, 182, 197, 198, 200, 217, 240, 255, 282, 288, 292, 297, 313, 319, 327, 328, 343, 346, 351, 369, 379, 389, 398, 406, 422, 775, 781, 787, 799, 816, 820, 831, 836], "frequencies_at_zone_boundary_cm-1": {"q = (1, 0, 0) ≡ (0, 1, 0)": [-15, 41, 48, 57, 58, 66, 69, 71, 75, 76, 77, 81, 83, 91, 96, 115, 122, 123, 126, 131, 132, 138, 142, 148, 167, 173, 184, 188, 190, 193, 198, 201, 216, 240, 255, 290, 295, 296, 305, 321, 326, 328, 338, 339, 350, 367, 373, 379, 390, 392, 402, 426, 774, 781, 795, 806, 830, 830, 833, 847], "q = (1/2, 1/2, 0)": [30, 36, 45, 48, 51, 66, 68, 71, 80, 81, 83, 85, 88, 90, 92, 97, 118, 124, 125, 135, 139, 144, 145, 150, 164, 169, 176, 186, 188, 198, 199, 202, 219, 241, 255, 286, 292, 298, 311, 320, 324, 327, 335, 342, 350, 367, 373, 379, 385, 402, 405, 417, 775, 786, 797, 811, 827, 830, 834, 836], "q = (1/2, 1/2, 1/2)": [33, 41, 49, 54, 61, 62, 66, 69, 74, 77, 83, 85, 91, 97, 100, 110, 116, 122, 125, 127, 133, 135, 142, 145, 147, 152, 176, 182, 187, 190, 207, 218, 231, 248, 262, 284, 287, 298, 302, 312, 317, 332, 339, 355, 359, 364, 367, 374, 377, 383, 389, 400, 790, 793, 799, 802, 817, 835, 835, 841], "q = (0, 0, 1/2)": [33, 39, 53, 55, 55, 57, 73, 75, 76, 81, 81, 83, 88, 95, 97, 112, 120, 121, 123, 124, 133, 136, 137, 145, 150, 154, 175, 176, 186, 187, 206, 218, 231, 245, 259, 284, 291, 296, 308, 315, 317, 322, 340, 353, 363, 366, 366, 377, 377, 388, 391, 400, 795, 797, 800, 802, 807, 832, 836, 840], "q = (1, 0, 1/2)": [34, 39, 41, 47, 58, 66, 66, 68, 73, 77, 82, 84, 92, 97, 105, 118, 120, 121, 128, 130, 131, 136, 143, 143, 145, 149, 182, 183, 190, 190, 207, 218, 231, 252, 261, 283, 288, 300, 301, 314, 315, 332, 344, 353, 360, 364, 371, 373, 374, 379, 386, 390, 794, 796, 798, 802, 819, 834, 837, 840]}, "dispersion_cm-1": {"(ζ, 0, 0)": {"ζ = 0": [0, 0, 0, 42, 55, 65, 70, 74, 76, 81, 83, 85, 88, 93, 94, 112, 123, 128, 128, 132, 135, 144, 148, 150, 161, 172, 175, 181, 182, 198, 200, 205, 224, 242, 255, 283, 292, 297, 311, 313, 319, 328, 335, 346, 351, 365, 369, 379, 389, 398, 406, 422, 775, 787, 799, 816, 818, 827, 831, 836], "ζ = 1/2*": [19, 37, 47, 54, 59, 60, 61, 67, 77, 82, 84, 86, 88, 92, 94, 101, 116, 123, 127, 132, 141, 142, 146, 149, 164, 171, 176, 184, 188, 199, 199, 201, 220, 241, 255, 288, 293, 299, 309, 319, 323, 330, 335, 341, 351, 363, 374, 379, 385, 400, 411, 413, 775, 785, 797, 815, 824, 831, 833, 836], "ζ = 1": [-15, 41, 48, 57, 58, 66, 69, 71, 75, 76, 77, 81, 83, 91, 96, 115, 122, 123, 126, 131, 132, 138, 142, 148, 167, 173, 184, 188, 190, 193, 198, 201, 216, 240, 255, 290, 295, 296, 305, 321, 326, 328, 338, 339, 350, 367, 373, 379, 390, 392, 402, 426, 774, 781, 795, 806, 830, 830, 833, 847]}, "(0, ζ, 0)": {"ζ = 0": [0, 0, 0, 42, 60, 65, 69, 74, 76, 81, 83, 85, 88, 93, 94, 113, 114, 125, 129, 134, 140, 143, 144, 161, 162, 171, 177, 181, 184, 197, 198, 200, 217, 240, 255, 288, 293, 293, 303, 319, 325, 327, 328, 343, 351, 362, 369, 379, 389, 403, 406, 422, 775, 781, 799, 815, 820, 831, 832, 837], "ζ = 1/2*": [11, 30, 37, 43, 62, 64, 70, 73, 75, 77, 83, 83, 85, 91, 92, 111, 120, 125, 129, 131, 137, 141, 148, 148, 163, 172, 183, 184, 188, 195, 198, 201, 216, 240, 255, 291, 292, 294, 304, 320, 325, 328, 333, 342, 350, 366, 372, 374, 390, 399, 405, 423, 775, 781, 797, 811, 825, 831, 833, 842], "ζ = 1": [-15, 41, 48, 57, 58, 66, 69, 71, 75, 76, 77, 81, 83, 91, 96, 115, 122, 123, 126, 131, 132, 138, 142, 148, 167, 173, 184, 188, 190, 193, 198, 201, 216, 240, 255, 290, 295, 296, 305, 321, 326, 328, 338, 339, 350, 367, 373, 379, 390, 392, 402, 426, 774, 781, 795, 806, 830, 830, 833, 847]}, "(0, 0, ζ)": {"ζ = 0": [0, 0, 0, 42, 55, 65, 69, 74, 76, 82, 83, 85, 88, 93, 94, 114, 115, 128, 129, 132, 135, 143, 144, 148, 161, 162, 178, 181, 183, 197, 200, 212, 217, 240, 282, 286, 288, 293, 309, 313, 320, 327, 328, 343, 346, 351, 369, 379, 390, 398, 406, 422, 781, 785, 789, 812, 820, 823, 835, 837], "ζ = 1/4*": [30, 34, 44, 53, 55, 58, 63, 66, 72, 79, 80, 85, 90, 96, 99, 116, 120, 123, 124, 130, 134, 141, 144, 146, 153, 155, 177, 178, 185, 192, 204, 217, 219, 251, 266, 285, 289, 294, 306, 317, 319, 321, 332, 347, 355, 364, 370, 372, 386, 392, 398, 411, 786, 790, 799, 809, 813, 828, 836, 837], "ζ = 1/2": [33, 39, 53, 55, 55, 57, 73, 75, 76, 81, 81, 83, 88, 95, 97, 112, 120, 121, 123, 124, 133, 136, 137, 145, 150, 154, 175, 176, 186, 187, 206, 218, 231, 245, 259, 284, 291, 296, 308, 315, 317, 322, 340, 353, 363, 366, 366, 377, 377, 388, 391, 400, 795, 797, 800, 802, 807, 832, 836, 840]}}, "density_of_states": {"bin_width_cm-1": 50, "percent_of_modes": [5, 19, 16, 10, 6, 8, 9, 12, 2, 0, 0, 0, 0, 0, 0, 5, 8], "percent_imaginary": "<0.1"}, "mean_frequency_cm-1": null, "zero_point_energy_meV_per_atom": null, "vibrational_entropy_J_per_K_mol_atoms": null, "isochoric_heat_capacity_J_per_K_mol_atoms": null}, "ground_state": {"method": "r²SCAN", "program": "our DFT code", "energy_above_hull_meV_per_atom": 99, "magnetic_order": "ferromagnetic", "kind_of_order_is_decided_in_this_method": false}, "notes_on_the_results": {"notes": ["There are imaginary modes at 1 of the 6 wavevectors that were calculated. The lowest calculated mode is 15i cm⁻¹ at the zone-boundary point q = (1, 0, 0) ≡ (0, 1, 0). It has 84% of its kinetic energy on Ba and 11% on O. So the crystal would probably distort at 0 K, unless zero-point motion prevents it. Heat can make such a structure stable, which harmonic phonons can't show.", "The optical frequencies at Γ are without the shift of the longitudinal modes, which takes none above the highest.", "The sums over the modes don't count as values, since they need every mode to be real. With every imaginary mode taken as a real one of the same size, the sums over the zone give a mean frequency of 279 cm⁻¹, a zero-point energy of 51.9 meV per atom, and at 298 K an entropy of 28.8 and a heat capacity of 20.7 J/(K·mol of atoms). The lowest gap in the spectrum runs from 232 to 240 cm⁻¹.", "The forces are those of its calculated ferromagnetic order at 0 K.", "The remaining notes are on the crystal's structure and ground state.", "The magnetic order is undecided, since the lowest states are too close to rank with confidence.", "A distortion to a lower symmetry strains the crystal by up to 0.4% and shifts atoms by up to 0.10 Å, which is averaged out in the structure that is given."]}, "run_times": {"this_property": ["Our DFT code, r²SCAN single point, 291 runs (spin-polarised): from 53 s (20 atoms, 128 k-points) to 5.0 min (40 atoms, 64 k-points) on 16 vCPUs (AMD EPYC), summing to 11 h.", "Our DFT code, PBEsol+U single point, 4 runs (spin-polarised): from 17 s (40 atoms, 12 k-points) to 53 s (40 atoms, 64 k-points) on 16 vCPUs (AMD EPYC), summing to 2.3 min.", "Our DFT code, PBEsol+U relaxation (40 atoms, 24 k-points, spin-polarised, 9 steps): 1.7 min on 16 vCPUs (AMD EPYC).", "Our DFT code, PBEsol+U single point with band energies, 3 runs (20 atoms, 120 k-points, spin-polarised): from 29 s (bands at 15 k-points) to 55 s (bands at 119 k-points) on 16 vCPUs (AMD EPYC), summing to 2.1 min.", "Our DFT code, PBEsol+U DFPT permittivity and Born charges with their ground state (20 atoms, 120 k-points, 480-point k-mesh for the field's response in a reduced basis, spin-polarised): 9.5 min on 32 vCPUs (AMD EPYC).", "phonopy, phonon spectrum and thermal properties from given force constants (20 atoms): 5 s on 4 vCPUs (AMD EPYC).", "phonopy, phonon density of states from given force constants (20 atoms): 3 s on 4 vCPUs (AMD EPYC).", "phonopy, phonon dispersion from given force constants (20 atoms): 2 s on 4 vCPUs (AMD EPYC).", "Together these used 176 vCPU-hours."]}}